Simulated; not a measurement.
{"formula": "Ca6Sn2Ge", "space_group": "P-62m", "property": "spin–orbit splittings at the band edges", "method": {"name": "r²SCAN with spin–orbit coupling", "program": "dft", "known_error": "In our tests on 11 semiconductors with no atom heavier than tellurium, r²SCAN's split-off energies were typically 5% under the measured ones (in Carrier and Wei, arXiv:cond-mat/0403409), while its gaps are usually too narrow, and its spin splittings have had only one test against measurement (Sakano et al., arXiv:1205.3005)."}, "notes": ["The bands, and so the gap, were made self-consistent with spin–orbit coupling, with no atom moved."], "caution": "The crystal's structure or ground state is in some doubt; see the notes after the results.", "values": {"r²SCAN_gap_without_the_coupling_eV": 0.06, "r²SCAN_gap_with_the_coupling_eV": 0.0}, "structure": {"cell": {"a": 8.243, "c": 4.709}, "sites": [["Ca", "3f", 0.2473, 0, 0], ["Ca", "3g", 0.5864, 0, 0.5], ["Sn", "2c", "1/3", "2/3", 0], ["Ge", "1b", 0, 0, 0.5]], "relaxed_in": "r²SCAN", "starting_structure": "a calculated one from the Alexandria database"}, "ground_state": {"method": "r²SCAN", "program": "dft", "energy_above_hull_meV_per_atom": 34, "magnetic_order": "none"}, "notes_on_the_results": {"notes": ["With the coupling any gap is under 0.05 eV in this functional, so there are no band edges to tell of.", "HSE06 with the coupling keeps a gap, of 0.16 eV.", "The remaining notes are on the crystal's structure and ground state.", "In r²SCAN, a gap as narrow as this crystal's is often half the real one, or less."]}, "run_times": {"this_property": ["r²SCAN+SOC single point with band energies (9 atoms, 112 k-points, with a search for the band edges over many further k-points): 41 s on 16 vCPUs (AMD EPYC)."]}}